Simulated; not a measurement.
{"formula": "SrCeSiO5", "space_group": "C2/c", "property": "refractive index and optical absorption", "method": {"name": "r²SCAN by independent particles, moved to HSE06's gap, without excitons, local fields, phonons or spin–orbit coupling", "program": "dft", "known_error": "In our tests on 54 crystals with direct gaps over 1.2 eV, it missed the refractive index measured below the gap by 3% on average, while Abbe numbers were about a quarter too high, and absorption near the edge was often only half the measured."}, "notes": ["r²SCAN misplaces the f levels of Ce, so the transitions from or to them are unreliable.", "The onsets share the error of HSE06's gap. In our three tests on gaps that end in an empty f level, HSE06 without spin–orbit coupling lay 0 to 1.1 eV above the measured optical gap.", "The remaining notes are on the crystal's structure and ground state.", "The gap in r²SCAN is typically 20 to 30% too narrow, by our tests."], "caution": "Some of these results are doubtful; see the notes after them.", "structure": {"cell": {"a": 6.971, "b": 9.526, "c": 7.655, "beta": 110.75}, "sites": [["Sr", "4e", 0, 0.3434, 0.25], ["Ce", "4a", 0, 0, 0], ["Si", "4e", 0, 0.6817, 0.25], ["O", "4e", 0, 0.091, 0.25], ["O", "8f", 0.1105, 0.2176, 0.6383], ["O", "8f", 0.1626, 0.424, 0.9016]], "relaxed_in": "r²SCAN", "starting_structure": "a calculated one from the Alexandria database"}, "values": {"refractive_index_at_long_wavelengths": 1.84, "electronic_permittivity": 3.38, "refractive_index_at_589_nm": 1.88, "refractive_index_at_589_nm_by_polarisation": {"at 9° from a": 1.82, "along b": 1.86, "nearly perpendicular to the ab plane": 1.94}, "birefringence_at_long_wavelengths": 0.112, "birefringence_at_589_nm": 0.122, "abbe_number": 29, "onset_of_direct_absorption_at_1_per_μm_eV": 4.42, "onset_above_band_gap_eV": 0.24, "onset_of_direct_absorption_at_10_per_μm_eV": 4.64, "direct_absorption_at_589_nm_per_μm": 0, "efficiency_of_an_ideal_solar_cell_0.5_μm_thick_by_direct_absorption_percent": 0.0}, "ground_state": {"method": "r²SCAN", "program": "dft", "energy_above_hull_meV_per_atom": 99, "magnetic_order": "none"}, "notes_on_the_results": {"notes": ["Every transition is moved up by 1.70 eV, which makes the least direct gap 4.18 eV, as in HSE06. That is also its band gap.", "The transition across r²SCAN's least direct gap, at Γ, is forbidden or nearly so: its Kane energy 2|p|²/m is under 0.01 eV. No transition at that point up to 3.0 eV higher has a mean Kane energy of 1 eV.", "The polarisations' onsets lie close together: their spread, from where one reaches 1 per μm to where all do, is 0.05 eV.", "Up to 11 eV, the mean ε₂, smoothed by 0.1 eV, has peaks of 2.9 at 5.0 eV, 2.2 at 6.0 eV, 1.7 at 7.0 eV and 3.3 at 10.3 eV.", "Spin–orbit coupling, which is left out, narrows the least direct gap by 0.11 eV, and may move the onsets by as much."]}, "run_times": {"this_property": ["HSE06 single point with band energies (16 atoms, 45 k-points, bands at 6 k-points): 2.1 min on 16 vCPUs (Intel Xeon).", "r²SCAN single point with independent-particle optics (16 atoms, 84 k-points, 141 bands, k·p interpolation between the k-points): 74 s on 4 vCPUs (Intel Xeon).", "r²SCAN single point with independent-particle optics (16 atoms, 84 k-points, 1 k-point for the optics, 58 empty bands): 60 s on 4 vCPUs (Intel Xeon).", "Together these used 42 vCPU-minutes."]}}